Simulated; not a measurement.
{"material": "amorphous SiO₂/largely crystalline HfO₂ with an oxide layer of 75% Sc and 25% Be", "family": "dipole layers between amorphous silica and largely crystalline hafnia", "design": {"dopant": "Be", "codopant": "Sc", "share": 75}, "added_cations_1e14_per_cm2": {"Be": 1.81, "Sc": 5.44}, "method": "Learned potentials made this structure. NEP89 quenched the two films, and PET-MAD relaxed them, and then, with every mass set to 25 u, melted the middle of the stack at 5000 K, held it at 3200 K for 4.5 ps, cooled it to 1400 K in 9 ps and then to 100 K, and relaxed it. r²SCAN at 500 eV (PAW, Γ point, dipole correction) then relaxed it for up to 12 steps, towards 0.12 eV/Å. Atoms tagged 0 stayed where the potentials put them, and those tagged 2 moved as one body. The undoped stacks' and crystalline oxides' values were calculated beforehand in the DFT code, with the same PAW files. A threshold shift is the vacuum step of a blank, which is the same stack with a layer of HfO₂, less this stack's.", "check_against_measurements": "This method missed its check: for six elements, differences between mean shifts were 0.32 V off, where 0.25 was allowed and predicting no change gives 0.44. That supports a large change's direction, and not its size. The other quantities are unchecked. No measured shift was compared for Be. Measured with Sc alone, in other stacks: −0.05 V for a whole film of its oxide, with fixed charge taken out (Adachi et al., ECS Transactions 11(4), 157, 2007).", "limits": "There is no silicon channel, gate metal or fixed charge, and the layer was put at the interface by hand. The potentials have no explicit long-range electrostatics. PET-MAD's energies favour large dipoles more than r²SCAN's do, so it probably exaggerates differences between layers. The slab's free faces can set its gap. The melt's height is fixed by an assumed volume for each oxide, which the added thickness mostly repeats.", "note": "This is one small glass. Its step scatters from glass to glass by 0.6 to 1.2 V, depending on the layer, so only the mean of many is a prediction. A state's shares are as the DFT code divides it among the atoms, and another division would give other shares.", "zero_of_the_shifts": "The blank only adds HfO₂ to HfO₂, which should shift nothing, yet its vacuum step lies 0.26 ± 0.05 V from that of the stack with no layer, for an unknown cause. So the zero of these shifts is unsure by about that much, and those from the blank were mostly more negative than the measured ones. This layer's mean shift is negative from the blank and positive from the stack with no layer, so the calculation doesn't show which way it moves a threshold.", "threshold_shift_of_all_cells_V": {"mean": -0.103, "standard_error": 0.061, "cells": 128, "mean_from_the_stack_with_no_layer": 0.162}, "r2SCAN": {"vacuum_step_hafnia_less_silica_eV": -2.307, "slab_gap_eV": 3.81, "highest_filled_state_shares": {"Si": 0.01, "O": 0.94, "Hf": 0.02, "Be": 0.01, "Sc": 0.03}, "lowest_empty_state_shares": {"Si": 0.0, "O": 0.39, "Hf": 0.61, "Be": 0.0, "Sc": 0.0}, "threshold_shift_V": 0.375, "largest_force_left_eV_per_angstrom": 0.078, "dopants": {"Be": {"effective_coordination_number": 2.93, "oxygen_bond_angstrom": 1.538, "share_of_its_oxygens_on_Si": 0.5, "share_of_its_oxygens_on_Hf": 0.33}, "Sc": {"effective_coordination_number": 4.61, "oxygen_bond_angstrom": 2.066, "share_of_its_oxygens_on_Si": 0.61, "share_of_its_oxygens_on_Hf": 0.39}}, "Si_O_Si_bridges": 41, "oxygens_on_one_Si": 14, "O_O_bonds": 0}, "structure_from_the_learned_potentials": {"cell_angstrom": [10.5, 10.5, 28.0], "elements": "Si O O O O Si Si O O O Si O Si O O Si Si O Si Si O O O O O O O Si O O Si O O O O O O O Si O Si Si O O Si O Si O O O O Si O O O O Si O O O Si O O Si O O Si O O Si Si Si O Hf Hf O O O O O O O O Hf O Hf O O O O O Hf O Hf O Hf O O O O O Hf Hf O O Hf Hf O O O O O Hf Hf O O O O Hf Hf O O O O Hf Hf O O O O Hf Hf O O Hf Hf O Hf Hf O O O Hf O O Be O Sc Sc O O O O O Be O Sc Sc O Sc Sc O O", "tags": "0000010110110111001010101011001011000011011001010110110111100001101001002212221211111122212121211221211122121112221111221221121112222221122122111111111111111111111", "positions_angstrom": [[2.89, 8.423, 5.648], [7.888, 6.806, 5.996], [8.286, 2.009, 6.975], [9.665, 8.575, 5.5], [4.387, 8.602, 5.073], [1.81, 1.233, 14.2], [6.776, 9.222, 8.53], [4.161, 3.527, 9.555], [0.477, 5.017, 13.024], [8.072, 8.752, 7.666], [0.506, 9.777, 12.243], [0.14, 5.502, 10.328], [1.938, 3.24, 6.715], [7.062, 0.043, 9.373], [3.462, 3.108, 17.284], [9.096, 5.38, 9.847], [1.843, 8.073, 8.189], [3.144, 2.26, 6.236], [5.213, 4.436, 14.078], [1.388, 6.0, 6.19], [6.139, 2.268, 10.4], [4.971, 0.527, 5.483], [4.285, 8.172, 11.303], [1.742, 9.541, 5.291], [4.074, 5.872, 16.975], [8.966, 5.626, 8.184], [8.263, 6.149, 11.038], [8.985, 2.747, 11.236], [0.643, 9.047, 7.648], [0.4, 2.81, 6.411], [0.578, 1.249, 9.946], [2.182, 4.626, 5.952], [5.531, 5.874, 10.899], [8.45, 3.491, 12.552], [7.006, 9.18, 5.238], [5.868, 2.868, 5.927], [1.496, 6.551, 7.721], [10.315, 5.756, 5.892], [2.671, 7.979, 11.25], [6.279, 8.054, 9.524], [8.16, 8.385, 6.071], [6.847, 0.839, 10.748], [9.812, 8.723, 12.542], [10.125, 0.452, 6.02], [8.85, 5.644, 6.561], [2.17, 1.611, 9.896], [0.329, 9.528, 6.11], [2.161, 8.238, 9.726], [4.987, 1.571, 7.987], [0.016, 2.457, 10.902], [2.195, 6.517, 11.688], [9.874, 1.693, 6.992], [0.307, 10.372, 10.721], [5.898, 0.144, 11.823], [2.157, 7.042, 5.213], [6.682, 8.051, 12.149], [5.718, 7.45, 10.919], [2.134, 4.048, 11.022], [8.492, 3.832, 10.084], [5.635, 9.435, 7.403], [4.702, 1.822, 6.394], [6.578, 3.609, 8.289], [3.113, 8.473, 7.265], [1.193, 5.251, 11.582], [1.976, 9.062, 12.217], [1.97, 3.516, 8.3], [2.593, 3.194, 9.754], [10.328, 1.296, 8.477], [8.047, 4.34, 6.097], [5.434, 2.736, 9.025], [7.188, 3.207, 6.819], [5.518, 9.542, 5.789], [3.54, 2.15, 21.1], [0.039, 0.68, 22.493], [1.57, 7.445, 17.402], [7.035, 2.15, 21.104], [5.284, 4.637, 22.869], [5.29, 7.078, 22.92], [5.342, 8.738, 19.27], [5.291, 9.887, 22.866], [7.309, 1.05, 17.086], [3.884, 5.256, 14.35], [6.869, 8.899, 17.072], [3.519, 9.94, 18.804], [2.091, 0.547, 15.654], [0.284, 4.809, 18.833], [0.036, 4.678, 20.912], [0.034, 7.401, 21.107], [0.045, 9.929, 20.908], [0.039, 8.802, 17.113], [1.792, 9.884, 22.864], [5.312, 7.375, 17.726], [3.537, 4.678, 20.914], [3.566, 4.667, 18.718], [0.037, 2.152, 21.106], [6.893, 4.815, 18.856], [1.67, 8.754, 19.24], [3.538, 7.399, 21.11], [8.785, 4.637, 22.868], [8.871, 3.852, 19.149], [7.042, 7.397, 21.101], [1.693, 1.987, 16.957], [8.717, 7.678, 16.942], [1.968, 6.036, 18.786], [1.792, 1.826, 22.916], [3.54, 0.68, 22.491], [5.371, 2.308, 17.111], [8.784, 7.082, 22.927], [8.777, 0.934, 19.109], [7.21, 6.393, 17.619], [1.975, 0.695, 18.53], [3.544, 9.924, 20.909], [7.038, 5.931, 22.497], [8.786, 3.267, 21.395], [5.274, 3.493, 19.213], [3.491, 8.459, 17.38], [3.122, 1.398, 13.32], [5.476, 9.613, 14.044], [7.037, 0.682, 22.495], [8.787, 8.517, 21.392], [4.933, 0.98, 15.741], [1.785, 4.634, 22.868], [8.792, 9.89, 22.86], [5.198, 6.023, 19.186], [8.881, 2.461, 17.454], [1.787, 8.515, 21.392], [8.73, 8.845, 19.058], [10.333, 1.06, 17.173], [0.621, 0.479, 13.35], [5.285, 1.83, 22.922], [5.287, 3.269, 21.395], [5.291, 8.515, 21.393], [1.781, 7.076, 22.922], [7.038, 9.927, 20.912], [0.033, 5.93, 22.498], [7.11, 10.253, 18.747], [1.856, 3.548, 19.332], [1.788, 3.268, 21.392], [3.535, 5.929, 22.5], [8.622, 7.453, 15.008], [8.786, 1.83, 22.922], [7.039, 4.675, 20.913], [10.469, 10.163, 18.696], [5.132, 0.696, 18.526], [7.137, 1.296, 14.23], [3.228, 5.702, 15.638], [6.634, 5.215, 13.636], [6.702, 4.55, 11.666], [0.382, 4.436, 14.95], [10.094, 6.361, 17.722], [5.34, 3.313, 12.852], [9.088, 3.448, 15.549], [8.315, 1.271, 11.221], [1.333, 2.718, 14.856], [5.906, 9.321, 12.66], [5.664, 3.524, 15.36], [7.572, 3.173, 14.356], [5.026, 1.239, 13.581], [0.347, 3.603, 17.247], [8.498, 7.364, 12.927], [6.562, 10.352, 15.477], [7.055, 3.487, 17.43], [1.702, 6.059, 15.86]]}, "structure_after_r2SCAN": {"cell_angstrom": [10.5, 10.5, 28.0], "elements": "Si O O O O Si Si O O O Si O Si O O Si Si O Si Si O O O O O O O Si O O Si O O O O O O O Si O Si Si O O Si O Si O O O O Si O O O O Si O O O Si O O Si O O Si O O Si Si Si O Hf Hf O O O O O O O O Hf O Hf O O O O O Hf O Hf O Hf O O O O O Hf Hf O O Hf Hf O O O O O Hf Hf O O O O Hf Hf O O O O Hf Hf O O O O Hf Hf O O Hf Hf O Hf Hf O O O Hf O O Be O Sc Sc O O O O O Be O Sc Sc O Sc Sc O O", "tags": "0000010110110111001010101011001011000011011001010110110111100001101001002212221211111122212121211221211122121112221111221221121112222221122122111111111111111111111", "positions_angstrom": [[2.89, 8.423, 5.648], [7.888, 6.806, 5.996], [8.286, 2.009, 6.975], [9.665, 8.575, 5.5], [4.387, 8.602, 5.073], [1.895, 1.169, 13.974], [6.776, 9.222, 8.53], [4.183, 3.494, 9.566], [0.468, 5.022, 12.899], [8.072, 8.752, 7.666], [0.505, 9.693, 12.159], [0.21, 5.459, 10.239], [1.938, 3.24, 6.715], [7.114, 0.064, 9.305], [3.639, 3.152, 16.998], [9.17, 5.308, 9.781], [1.843, 8.073, 8.189], [3.144, 2.26, 6.236], [5.294, 4.472, 13.839], [1.388, 6.0, 6.19], [6.21, 2.266, 10.368], [4.971, 0.527, 5.483], [4.304, 8.133, 11.296], [1.742, 9.541, 5.291], [4.244, 5.916, 16.657], [8.966, 5.626, 8.184], [8.296, 6.05, 10.944], [9.063, 2.687, 11.154], [0.643, 9.047, 7.648], [0.4, 2.81, 6.411], [0.63, 1.185, 9.904], [2.182, 4.626, 5.952], [5.552, 5.828, 10.768], [8.503, 3.498, 12.409], [7.006, 9.18, 5.238], [5.868, 2.868, 5.927], [1.496, 6.551, 7.721], [10.315, 5.756, 5.892], [2.692, 7.927, 11.225], [6.272, 8.056, 9.502], [8.16, 8.385, 6.071], [6.909, 0.824, 10.69], [9.786, 8.662, 12.402], [10.125, 0.452, 6.02], [8.85, 5.644, 6.561], [2.221, 1.548, 9.825], [0.329, 9.528, 6.11], [2.177, 8.229, 9.721], [4.987, 1.571, 7.987], [0.101, 2.367, 10.912], [2.27, 6.441, 11.605], [9.874, 1.693, 6.992], [0.368, 10.287, 10.636], [5.919, 0.086, 11.692], [2.157, 7.042, 5.213], [6.689, 7.985, 12.08], [5.717, 7.399, 10.865], [2.161, 3.963, 11.014], [8.62, 3.736, 9.953], [5.635, 9.435, 7.403], [4.702, 1.822, 6.394], [6.578, 3.609, 8.289], [3.113, 8.473, 7.265], [1.246, 5.206, 11.492], [1.959, 8.951, 12.221], [1.97, 3.516, 8.3], [2.617, 3.138, 9.727], [10.328, 1.296, 8.477], [8.047, 4.34, 6.097], [5.45, 2.721, 9.013], [7.188, 3.207, 6.819], [5.518, 9.542, 5.789], [3.739, 2.198, 20.769], [0.238, 0.727, 22.162], [1.76, 7.497, 17.088], [7.234, 2.197, 20.773], [5.483, 4.684, 22.539], [5.489, 7.126, 22.59], [5.53, 8.763, 18.944], [5.49, 9.934, 22.535], [7.486, 1.092, 16.798], [3.966, 5.3, 14.058], [7.065, 8.939, 16.781], [3.716, 9.977, 18.475], [2.281, 0.537, 15.432], [0.481, 4.859, 18.517], [0.235, 4.725, 20.582], [0.233, 7.448, 20.776], [0.244, 9.976, 20.578], [0.222, 8.849, 16.804], [1.991, 9.931, 22.533], [5.503, 7.403, 17.402], [3.736, 4.726, 20.583], [3.748, 4.726, 18.393], [0.236, 2.2, 20.776], [7.088, 4.849, 18.532], [1.864, 8.788, 18.92], [3.736, 7.446, 20.779], [8.984, 4.685, 22.537], [9.066, 3.881, 18.835], [7.241, 7.444, 20.77], [1.89, 2.025, 16.681], [8.902, 7.714, 16.684], [2.158, 6.08, 18.473], [1.99, 1.873, 22.585], [3.739, 0.727, 22.16], [5.542, 2.361, 16.853], [8.982, 7.129, 22.597], [8.962, 0.951, 18.817], [7.405, 6.438, 17.35], [2.171, 0.734, 18.258], [3.742, 9.971, 20.578], [7.237, 5.978, 22.166], [8.985, 3.315, 21.064], [5.468, 3.534, 18.89], [3.676, 8.497, 17.063], [3.152, 1.293, 13.013], [5.519, 9.592, 13.919], [7.235, 0.729, 22.164], [8.986, 8.564, 21.061], [5.065, 1.024, 15.513], [1.984, 4.681, 22.538], [8.99, 9.938, 22.53], [5.386, 6.057, 18.858], [9.062, 2.481, 17.174], [1.986, 8.562, 21.061], [8.924, 8.87, 18.766], [10.538, 1.115, 16.908], [0.627, 0.404, 13.261], [5.484, 1.878, 22.592], [5.486, 3.317, 21.064], [5.489, 8.563, 21.063], [1.98, 7.123, 22.591], [7.237, 9.974, 20.581], [0.232, 5.977, 22.167], [7.294, 10.288, 18.443], [2.045, 3.587, 19.007], [1.987, 3.315, 21.062], [3.734, 5.976, 22.169], [8.736, 7.379, 14.794], [8.984, 1.877, 22.591], [7.238, 4.722, 20.582], [10.673, 10.197, 18.389], [5.329, 0.729, 18.261], [7.193, 1.333, 13.952], [3.358, 5.757, 15.349], [6.719, 5.229, 13.402], [6.748, 4.474, 11.444], [0.506, 4.408, 14.778], [10.276, 6.405, 17.442], [5.388, 3.306, 12.671], [9.245, 3.391, 15.29], [8.376, 1.22, 11.185], [1.473, 2.679, 14.603], [5.89, 9.259, 12.53], [5.742, 3.597, 15.146], [7.641, 3.202, 14.185], [5.056, 1.225, 13.376], [0.546, 3.667, 16.928], [8.51, 7.246, 12.755], [6.714, 10.391, 15.207], [7.251, 3.54, 17.097], [1.847, 6.086, 15.602]]}, "run_times": ["melt and quench of 2 cells with the learned potential PET-MAD, 64 runs (163 atoms): 2,626 to 5,977 s each on 4 vCPUs (AMD EPYC, Intel Xeon).", "r²SCAN relaxation, 128 runs (163 atoms): 97 to 1,027 s each on 16 vCPUs (AMD EPYC, Intel Xeon).", "HSE06 single point, 4 runs (163 atoms): 608 to 987 s each on 16 vCPUs (AMD EPYC, Intel Xeon)."]}